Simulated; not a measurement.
{"formula": "Y2CoSn4", "space_group": "Amm2", "property": "Bader charges", "method": {"name": "r²SCAN, with Bader's analysis of the density", "program": "our DFT code", "known_error": "In our tests on over 100 crystals, our DFT code's and VASP's mean charges of an element differed by 0.01 e in the median, and by about 0.3 e at most, in perchlorates, where our DFT code's match a calculation with all the electrons."}, "notes": ["Sites are numbered by element in the order of the structure's list, and are given only where an element's atoms differ by 0.05 e or more.", "A Bader charge is not an oxidation state: in a salt it's usually smaller, and in an alloy it also counts how the atoms share the space.", "Our own script averages the atoms' charges, and gives any maximum of the density on a bond between two like atoms of a non-metal or metalloid to those atoms.", "Electrons between the atoms, as in an electride, count as an atom's unless the density has a maximum there.", "The values leave out spin–orbit coupling.", "The remaining notes are on the crystal's structure and ground state.", "r²SCAN puts the magnetic metals Cr, Fe and Co too low in energy beside many of their compounds, so one that has been made can seem unstable, most of all where that element is among its competing phases."], "caution": "The crystal's structure or ground state is in some doubt; see the notes after the results.", "structure": {"cell": {"a": 4.43, "b": 4.448, "c": 16.845}, "sites": [["Y", "2a", 0, 0, 0], ["Y", "2b", 0.5, 0, 0.2093], ["Co", "2a", 0, 0, 0.7963], ["Sn", "2a", 0, 0, 0.3622], ["Sn", "2a", 0, 0, 0.6519], ["Sn", "2b", 0.5, 0, 0.5368], ["Sn", "2b", 0.5, 0, 0.8614]], "relaxed_in": "r²SCAN", "starting_structure": "a guess, made by putting other elements into another crystal's structure, and relaxing or resizing it with learned potentials"}, "values": {"mean_charges_e": {"Y": 1.6, "Co": -0.66, "Sn": -0.63}, "charges_of_unlike_sites_e": {"Y1": 1.55, "Y2": 1.66, "Sn1": -0.37, "Sn2": -0.97, "Sn3": -0.83, "Sn4": -0.36}, "mean_basin_volumes_Å3": {"Y": 17.4, "Co": 16.1, "Sn": 28.8}}, "ground_state": {"method": "r²SCAN", "program": "our DFT code", "energy_above_hull_meV_per_atom": 50, "magnetic_order": "antiferromagnetic", "kind_of_order_is_decided_in_this_method": false}, "notes_on_the_results": {"notes": ["The remaining notes are on the crystal's structure and ground state.", "The magnetic order is undecided, since the lowest states are too close to rank with confidence. Only some starts reach its moments, and DFT often gives such a metal moments that the real one lacks, so this one's may not be real."]}, "run_times": {"this_property": ["Our DFT code, r²SCAN single point with Bader charges (14 atoms, 270 k-points, spin-polarised): 91 s on 16 vCPUs (AMD EPYC)."]}}